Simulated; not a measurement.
{"formula": "BaDy2CoO5", "space_group": "Immm", "property": "effective masses", "method": {"name": "r²SCAN+U without spin–orbit coupling or phonons, as the bare bands' conductivity masses, averaged over each edge's carriers at 300 K", "program": "Our DFT code and BoltzTraP2 26.3.1"}, "notes": ["A carrier's mass is the harmonic mean over directions.", "The distance to the next band is the least at one k-point, among the states within 0.1 eV of the edge.", "The masses are averaged over magnetic domains.", "Real 4f levels, which are left out, can lie within the gap, and then take the place of a band edge.", "The moments are held in their order, which a real crystal may have lost at 300 K. Another order, even of nearly the same energy, can halve or double a heavy mass.", "These masses can depend strongly on the U, and with the same U two codes differed by a quarter in one of our tests. Real carriers in such a crystal may hop as small polarons, which are left out.", "The remaining notes are on the crystal's structure and ground state.", "A real form can lie above another if it is made at high pressure or temperature. DFT can also misrank two forms, as r²SCAN puts rutile above anatase, and hcp Co above bcc.", "Dy is calculated as trivalent, with its 4f electrons held in the core, so their moment and levels are left out. Its PAW file is pslibrary's, regenerated with an added f projector that was set by agreement with VASP.", "In our tests on oxides, the gap in r²SCAN with a U missed measured ones by 0.5 eV on average, and was about as often too wide as too narrow.", "r²SCAN+U can choose the wrong magnetic order, or give one to a crystal that really has none."], "caution": "Some of these results are doubtful; see the notes after them.", "structure": {"cell": {"a": 3.747, "b": 5.772, "c": 11.476}, "sites": [["Ba", "2a", 0, 0, 0], ["Dy", "4j", 0.5, 0, 0.2965], ["Co", "2c", 0.5, 0.5, 0], ["O", "2d", 0.5, 0, 0.5], ["O", "8l", 0, 0.241, 0.3491]], "relaxed_in": "r²SCAN+U (U = 2.3 eV on Co)", "starting_structure": "a measured one from the Crystallography Open Database"}, "values": {"electron_mass_mₑ": 0.77, "electron_masses_by_direction_mₑ": {"along c": 0.59, "along a": 0.81, "along b": 1.0}, "electron_density_of_states_mass_mₑ": 0.77, "effective_density_of_conduction_states_at_300_K_per_cm3": 1.7e+19, "distance_to_the_next_conduction_band_of_its_spin_eV": 0.61, "hole_mass_mₑ": 4.9, "hole_masses_by_direction_mₑ": {"along a": 2.1, "along c": 10, "along b": 22}, "hole_density_of_states_mass_mₑ": 7.9, "effective_density_of_valence_states_at_300_K_per_cm3": 5.5e+20, "distance_to_the_next_valence_band_of_its_spin_eV": 0.17}, "ground_state": {"method": "r²SCAN+U", "program": "our DFT code", "energy_above_hull_meV_per_atom": 12, "magnetic_order_without_4f_moments": "antiferromagnetic"}, "notes_on_the_results": {"notes": ["The magnetic cell is twice as large as the crystal's primitive cell. That folds the bands, so the next band can be the same one, brought from another wavevector.", "The remaining notes are on the crystal's structure and ground state.", "The crystal lies 12 meV per atom above another structure of this formula, one from the Materials Project in space group Pnma."], "on_the_method": {"known_error": "We have no test on magnets or on bands as narrow as its holes', whose masses depend strongly on the functional and the U, and whose real carriers often hop as small polarons."}}, "run_times": {"this_property": ["Our DFT code, r²SCAN+U single point with band energies, 5 runs (18 atoms, 180 k-points, spin-polarised): from 32 s (bands at 72 k-points) to 66 s (bands at 320 k-points) on 16 vCPUs (AMD EPYC), summing to 4.0 min.", "BoltzTraP2, band interpolation and Boltzmann transport (18 atoms, 6 bands, 518 irreducible k-points): 8 s on 4 vCPUs (AMD EPYC).", "Together these used 64 vCPU-minutes."]}}